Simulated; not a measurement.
{"formula": "V2Cu", "space_group": "P2_1/m", "property": "magnetic moments under pressure", "method": {"name": "r²SCAN, from cells of slightly less and more volume with the shape and atoms relaxed, at 0 K", "program": "dft", "known_error": "In our tests of r²SCAN on three strongly magnetic metals, the net moment's fall with pressure was within 12% of the measured one in two of them, but three times too small in YFe₂, and in 29 crystals whose d ln m/d ln V was 1 or more, another meta-GGA found no magnetic order in half, and typically differed by a factor of two in the rest."}, "notes": ["r²SCAN can give V, Cr or Mn moments that are too large, or that the real metal lacks, and may then make it far too soft. In one test, on ten metals in which a third or more of the atoms were of those elements and had at least 1 μB, three bulk moduli were 24 to 43% below the measured ones, and the rest within 18%.", "The remaining notes are on the crystal's structure and ground state.", "r²SCAN can give a metal moments that are too large, or that the real one lacks, and can choose the wrong order."], "structure": {"cell": {"a": 2.458, "b": 4.306, "c": 7.267, "beta": 94.04}, "sites": [["V", "2e", 0.0149, 0.25, 0.2378], ["V", "2e", 0.6835, 0.25, 0.5744], ["Cu", "2e", 0.423, 0.25, 0.9104]], "relaxed_in": "r²SCAN", "starting_structure": "a calculated one from the Alexandria database"}, "values": {"log_moment_slope_with_log_volume": 4.09, "hydrostatic_bulk_modulus_GPa": 160}, "ground_state": {"method": "r²SCAN", "program": "dft", "energy_above_hull_meV_per_atom": 18, "magnetic_order": "antiferromagnetic"}, "notes_on_the_results": {"notes": ["With 2% less and more volume (steps of 0.02 in ln V), and the shape and atoms relaxed, in the same magnetic order, the pressure changes by +3.36 and −3.04 GPa, which is a bulk modulus of 160 GPa. Each 1% of volume changes a by 0.37%, b by 0.33% and c by 0.30%, and the angles too.", "The integral of the spin density's size, which is 0.55 μB per atom, changes by −8.16% when squeezed and by +8.20% when stretched, so d ln m/d ln V is 4.09."]}, "run_times": {"this_property": ["r²SCAN relaxation in a fixed cell, 9 runs (12 atoms, 560 k-points, spin-polarised): from 29 s (2 steps) to 46 s (3 steps) on 16 vCPUs (AMD EPYC), summing to 5.8 min."]}}